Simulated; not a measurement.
{"formula": "KCoAu3(CN)6", "space_group": "P312", "property": "electric field gradients and quadrupole couplings", "method": {"name": "r²SCAN", "program": "dft", "known_error": "These runs use the DFT code's usual PAW data, as the ground state did."}, "notes": ["The gradients are for atoms at rest. Vzz is the tensor's principal value of largest size. A coupling is the size of eQVzz/h, for the isotope's tabulated quadrupole moment Q (Stone, IAEA, INDC(NDS)-0833, 2021).", "Spin–orbit coupling is left out, which can move the gradients at and beside Au. In our tests it moved some heavy elements' by next to nothing, and Bi's in Bi₂Se₃ by over half.", "The gradients are those of the magnetic state, whose order, uneven filling of the orbitals or slight distortion can give a site a gradient or an asymmetry that the structure's symmetry forbids. Where it makes a site's atoms differ, the largest is given. An NQR line leaves out the hyperfine field of that order, which would split it.", "The remaining notes are on the crystal's structure and ground state.", "r²SCAN can choose the wrong magnetic order, or give one to a crystal that really has none.", "r²SCAN puts the magnetic metals Cr, Fe and Co too low in energy beside many of their compounds, so this crystal's energy above the hull may be too high."], "caution": "The crystal's structure or ground state is in some doubt; see the notes after the results.", "values": {"sites": {"K": {"Vzz_1e21_V_per_m2": 1.1, "asymmetry": 0.0, "isotope": "39K", "quadrupole_coupling_size_MHz": 1.6, "highest_NQR_line_MHz": 0.8}, "Co": {"Vzz_1e21_V_per_m2": 11.2, "asymmetry": 0.0, "isotope": "59Co", "quadrupole_coupling_size_MHz": 114, "highest_NQR_line_MHz": 24.4}, "Au": {"Vzz_1e21_V_per_m2": -85.6, "asymmetry": 0.07, "Vzz_axis": "towards a neighbouring C", "isotope": "197Au", "quadrupole_coupling_size_MHz": 1132, "highest_NQR_line_MHz": 567}, "C": {"Vzz_1e21_V_per_m2": -5.87, "asymmetry": 0.06}, "N": {"Vzz_1e21_V_per_m2": -6.41, "asymmetry": 0.05, "isotope": "14N", "quadrupole_coupling_size_MHz": 3.17, "highest_NQR_line_MHz": 2.41}}}, "structure": {"cell": {"a": 6.822, "c": 7.734}, "sites": [["K", "1a", 0, 0, 0], ["Co", "1c", "1/3", "2/3", 0], ["Au", "3k", 0.8288, 0.1712, 0.5], ["C", "6l", 0.3401, 0.0128, 0.7147], ["N", "6l", 0.0855, 0.4203, 0.8388]], "relaxed_in": "r²SCAN", "starting_structure": "a measured one from the Crystallography Open Database"}, "ground_state": {"method": "r²SCAN", "program": "dft", "energy_above_hull_meV_per_atom": 235, "magnetic_order": "ferromagnetic", "kind_of_order_is_decided_in_this_method": false}, "notes_on_the_results": {"notes": ["Among the atoms of Au, Vzz lies along 3 different directions.", "By Löwdin's projections in the DFT code, Au's d orbitals hold 9.49 electrons, and dxy + dx²−y² − (dxz + dyz)/2 − dz² is +0.38, with z along the axis of Vzz. These counts move charge from anions to cations, so they compare only between sites with like neighbours, and to about 0.03 electron. A positive imbalance makes Vzz more positive, but uneven p orbitals, which aren't counted, often outweigh it.", "The gradient at Au is less sure than the known error says. Those of linear gold(I) were 11 to 38% too small, and those of square-planar gold(III) up to 1.9 mm/s off, most of all where the measured one is near zero.", "The remaining notes are on the crystal's structure and ground state.", "The magnetic order is undecided, since the lowest states are too close to rank with confidence.", "Without a U, the gap in r²SCAN of a compound with moments on an open d shell can be several times too narrow."]}, "run_times": {"this_property": ["r²SCAN single point with electric field gradients (17 atoms, 150 k-points, spin-polarised): 2.2 min on 4 vCPUs (Intel Xeon).", "r²SCAN single point (17 atoms, 150 k-points, spin-polarised): 32 s on 16 vCPUs (AMD EPYC).", "Together these used 17 vCPU-minutes."]}}